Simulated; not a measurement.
{"formula": "BaLaMnNbO6", "space_group": "P1", "property": "magnetic ground state among collinear orders", "method": {"name": "r²SCAN+U (U = 1.7 eV on Mn)", "program": "dft", "known_error": "On oxides and halides with a U in our tests, it told rightly whether a magnet has a net moment or is an antiferromagnet in 158 of 184, missed measured ordered moments by 0.3 μB on average, and gave an order to 10 of 11 that really have none. Its competing phases and elements may have used any of our builds. Put on one zero, their energies agreed within 0.13 meV per atom in nine of ten, but about one magnetic run in fifty ended in another state."}, "notes": ["The moments are spins alone, and a site's is that within a sphere whose radius is about 0.4 of its atom's shortest bond.", "In our tests on oxides of divalent Mn or Ni, the gap in r²SCAN with a U was mostly too narrow, by up to 1.8 eV."], "caution": "Some of these results are doubtful; see the notes after them.", "structure": {"cell": {"a": 5.767, "b": 5.76, "c": 5.759, "alpha": 90.42, "beta": 119.45, "gamma": 119.49}, "sites": [["Ba", "1a", 0, 0, 0], ["La", "1a", 0.0035, 0.5163, 0.4869], ["Mn", "1a", 0.5026, 0.2529, 0.75], ["Nb", "1a", 0.5025, 0.7498, 0.2528], ["O", "1a", 0.0226, 0.5321, 0.0577], ["O", "1a", 0.4651, 0.5467, 0.5311], ["O", "1a", 0.4629, 0.9168, 0.95], ["O", "1a", 0.4957, 0.4598, 0.0626], ["O", "1a", 0.5923, 0.0866, 0.4827], ["O", "1a", 0.984, 0.9446, 0.4821]], "relaxed_in": "r²SCAN+U (U = 1.7 eV on Mn)", "starting_structure": "a calculated one from the Alexandria database"}, "values": {"magnetic_order": "antiferromagnetic", "kind_of_order_is_decided_in_this_method": true, "net_moment_μB_per_formula_unit": 0.0, "site_moments_μB": {"Mn": [4.2, -4.2]}, "list_of_orders": [{"order": "the ground state's order (spins opposed in 1/3 of the Mn–Mn pairs at 5.76 Å and 2/3 at 5.81 Å)", "energy_meV_per_magnetic_atom": -6.5}, {"order": "spins opposed in 2/3 of the Mn–Mn pairs at 5.76 Å and 1/3 at 5.81 Å", "energy_meV_per_magnetic_atom": -6.3}, {"order": "spins opposed in 2/3 of the Mn–Mn pairs at 5.76 Å and 2/3 at 5.81 Å", "energy_meV_per_magnetic_atom": -5.1}, {"order": "spins opposed in all of the Mn–Mn pairs at 5.76 Å and 1/3 at 5.81 Å", "energy_meV_per_magnetic_atom": -4.9}, {"order": "parallel spins", "energy_meV_per_magnetic_atom": 0}]}, "ground_state": {"method": "r²SCAN+U", "program": "dft", "energy_above_hull_meV_per_atom": 21}, "notes_on_the_results": {"notes": ["By their coarse meshes of k-points, the list's energies can be several meV off.", "Spins are opposed in 1/3 of the Mn–Mn pairs at 5.76 Å and in 2/3 at 5.81 Å. The spins form alternating (001) layers, 4.7 Å apart.", "This is the lowest state found from eight collinear starts. The list's distances and energies, per Mn, are from rougher runs with fewer k-points, on the structure relaxed from parallel spins. With the full k-points, and relaxed only where that promised a gain, this state lies 6.5 meV per Mn below parallel spins. Relaxing this order promised next to no gain, so its structure is the one to which the parallel start relaxed. In rougher runs, whose k-points may differ, another magnetic order lies only 1.7 meV per Mn above the one that is given, and has a gap in r²SCAN+U that is about 0.4 eV narrower. The list leaves out further states, from −4.6 up."]}}